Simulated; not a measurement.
{"formula": "Sc2Ni9Cu", "space_group": "P4/mmm", "property": "magnetic ground state among collinear orders", "method": {"name": "r²SCAN", "program": "dft", "known_error": "On metals of V to Ni other than oxides and halides in our tests, it told rightly whether a magnet has a net moment or is an antiferromagnet in 82 of 96, made strong magnets' net moments 14% too large on average, and gave moments to 13 of 22 that have no magnetic order. Its competing phases and elements may have used any of our builds. Put on one zero, their energies agreed within 0.13 meV per atom in nine of ten, but about one magnetic run in fifty ended in another state."}, "notes": ["The moments are spins alone, and a site's is that within a sphere whose radius is about 0.4 of its atom's shortest bond.", "A label such as Ni1 counts that element's sites, in the structure's order.", "Moments that are too large can reverse the polarisation's sign, as they do in iron.", "In our tests r²SCAN made most magnetic metals' net moments too large, a few by over half. A weak moment can be several times too large, and even a large one may not be real."], "caution": "Some of these results are doubtful; see the notes after them.", "structure": {"cell": {"a": 3.632, "c": 10.775}, "sites": [["Sc", "2g", 0, 0, 0.3273], ["Ni", "1c", 0.5, 0.5, 0], ["Ni", "2e", 0, 0.5, 0.5], ["Ni", "2h", 0.5, 0.5, 0.3288], ["Ni", "4i", 0, 0.5, 0.1543], ["Cu", "1a", 0, 0, 0]], "relaxed_in": "r²SCAN", "starting_structure": "a calculated one from the Alexandria database"}, "values": {"magnetic_order": "ferromagnetic", "kind_of_order_is_decided_in_this_method": true, "net_moment_μB_per_formula_unit": 3.23, "magnetisation_T": 0.26, "site_moments_μB": {"Sc": -0.09, "Ni1": 0.7, "Ni2": 0.29, "Ni3": 0.3, "Ni4": 0.51, "Cu": 0.07}, "spin_polarisation_at_fermi_level_percent": -71, "list_of_orders": [{"order": "parallel spins", "energy_meV_per_magnetic_atom": 0}, {"order": "no moments", "energy_meV_per_magnetic_atom": 68}]}, "ground_state": {"method": "r²SCAN", "program": "dft", "energy_above_hull_meV_per_atom": 67}, "notes_on_the_results": {"notes": ["By their coarse meshes of k-points, the list's energies can be several meV off.", "The polarisation is averaged over about 0.1 eV, and is negative since it favours the minority spin.", "This is the lowest state found from 11 collinear starts. The list's distances and energies, per magnetic atom, are from rougher runs with fewer k-points, on the structure relaxed from parallel spins. With the two compared states relaxed and with the full k-points, the best other state lies 66 meV per magnetic atom higher. The atoms that count as magnetic here are 5/9 of the Ni."]}}